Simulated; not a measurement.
{"series": "BF2*, on the clean faces of conductors", "what_changes": "the face", "about": "These values are gathered from the members' own records, and the series may have further members that aren't given here. A pair of members is compared in the methods that have both. The methods disagree on it if two put it in opposite orders, each by more than any stated margin, and it's otherwise too close to tell if one is within that margin. Signs are counted likewise. A percentage is null where the mean size is within the margin. Agreement between methods doesn't show that they're right.", "quantities": [{"quantity": "the energy of 2 HF(g) + BH3(g) → BF2* + 2.5 H2(g), in eV", "methods_and_checks": ["Plane-wave PAW DFT. rev-vdW-DF2 made the structures and vibrations, from starts that learned potentials proposed, and r²SCAN+rVV10, optB88-vdW and RPBE are single points on those structures. optB88-vdW is close kin to rev-vdW-DF2, so their agreement shows little, and RPBE has no dispersion, so it binds large fragments too weakly. A star marks what is adsorbed. Each fragment is alone in its cell on a clean face, where a film that grows is crowded and rough. Energies are electronic, with no zero-point energy unless they say so. Against 9 binding energies of H, O and small molecules on Ru, Rh and Ir, derived from measurements, the mean absolute error was 0.33 eV (29% of the mean size) in rev-vdW-DF2, 0.49 (43%) in r²SCAN+rVV10, 0.33 (29%) in optB88-vdW and 0.29 (25%) in RPBE. In rev-vdW-DF2, all of them were too strong. RPBE's error is mostly that of NH₃ and two alkanes, which it binds too weakly or not at all. In rev-vdW-DF2, 7 differences between them of over 0.2 eV (0.61 on average) were 25% off, and 100% had the right sign. So rev-vdW-DF2 missed our pass mark (0.2 eV and 25%, with differences under 50% off and 85% right in sign). Trends between faces are barely tested. No measured case had a halogen, a precursor or a large ligand, or was on Mo or a compound."], "members": [{"member": "Ir(100)", "rev-vdW-DF2": -3.88, "r²SCAN+rVV10": -4.14, "optB88-vdW": -3.93, "RPBE": -3.24}, {"member": "Ir(111)", "rev-vdW-DF2": -3.79, "r²SCAN+rVV10": -4.04, "optB88-vdW": -3.85, "RPBE": -3.14}, {"member": "Ir(211)", "rev-vdW-DF2": -3.95, "r²SCAN+rVV10": -4.2, "optB88-vdW": -3.99, "RPBE": -3.34}, {"member": "Mo(110)", "rev-vdW-DF2": -3.41, "r²SCAN+rVV10": -3.6, "optB88-vdW": -3.45, "RPBE": -2.75}, {"member": "Mo(111)", "rev-vdW-DF2": -3.66, "r²SCAN+rVV10": -3.97, "optB88-vdW": -3.7, "RPBE": -2.97}, {"member": "Mo(321)", "rev-vdW-DF2": -3.55, "r²SCAN+rVV10": -3.76, "optB88-vdW": -3.57, "RPBE": -2.77}, {"member": "Pt(111)", "rev-vdW-DF2": -3.86, "r²SCAN+rVV10": -4.13, "optB88-vdW": -3.92, "RPBE": -3.21}, {"member": "Rh(100)", "rev-vdW-DF2": -3.68, "r²SCAN+rVV10": -3.94, "optB88-vdW": -3.72, "RPBE": -2.98}, {"member": "Rh(111)", "rev-vdW-DF2": -3.54, "r²SCAN+rVV10": -3.76, "optB88-vdW": -3.6, "RPBE": -2.9}, {"member": "Rh(211)", "rev-vdW-DF2": -3.71, "r²SCAN+rVV10": -4.02, "optB88-vdW": -3.75, "RPBE": -2.93}, {"member": "W(110)", "rev-vdW-DF2": -3.45, "r²SCAN+rVV10": -3.69, "optB88-vdW": -3.48, "RPBE": -2.78}], "agreement": {"margin": 0.05, "all methods but RPBE": {"on_each_member's_sign": {"agree": 11, "disagree": 0}, "on_each_pair's_order": {"agree": 48, "disagree": 0, "too_close_to_tell": 7}}, "all methods": {"on_each_member's_sign": {"agree": 11, "disagree": 0}, "on_each_pair's_order": {"agree": 45, "disagree": 0, "too_close_to_tell": 10}}, "r²SCAN+rVV10 against rev-vdW-DF2": {"on_each_member's_sign": {"agree": 11, "disagree": 0}, "on_each_pair's_order": {"agree": 48, "disagree": 0, "too_close_to_tell": 7}, "mean_difference": -0.252, "mean_absolute_difference_as_percent_of_the_mean_size": 6.8, "mean_absolute_difference_in_changes_between_members_as_percent_of_their_mean_size": 20.3}, "optB88-vdW against rev-vdW-DF2": {"on_each_member's_sign": {"agree": 11, "disagree": 0}, "on_each_pair's_order": {"agree": 49, "disagree": 0, "too_close_to_tell": 6}, "mean_difference": -0.0436, "mean_absolute_difference_as_percent_of_the_mean_size": 1.2, "mean_absolute_difference_in_changes_between_members_as_percent_of_their_mean_size": 6.8}, "RPBE against rev-vdW-DF2": {"on_each_member's_sign": {"agree": 11, "disagree": 0}, "on_each_pair's_order": {"agree": 46, "disagree": 0, "too_close_to_tell": 9}, "mean_difference": 0.679, "mean_absolute_difference_as_percent_of_the_mean_size": 18.5, "mean_absolute_difference_in_changes_between_members_as_percent_of_their_mean_size": 28.6}}}]}